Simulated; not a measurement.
{"formula": "UCoGa", "space_group": "P-62m", "property": "Bader charges", "method": {"name": "r²SCAN, with Bader's analysis of the density", "program": "our DFT code", "known_error": "In our tests on over 100 crystals, our DFT code's and VASP's mean charges of an element differed by 0.01 e in the median, and by about 0.3 e at most, in perchlorates, where our DFT code's match a calculation with all the electrons."}, "notes": ["Sites are numbered by element in the order of the structure's list, and are given only where an element's atoms differ by 0.05 e or more.", "A Bader charge is not an oxidation state: in a salt it's usually smaller, and in an alloy it also counts how the atoms share the space.", "Our own script averages the atoms' charges, and gives any maximum of the density on a bond between two like atoms of a non-metal or metalloid to those atoms.", "Electrons between the atoms, as in an electride, count as an atom's unless the density has a maximum there.", "The values leave out spin–orbit coupling.", "The remaining notes are on the crystal's structure and ground state.", "A partly filled 5f shell has several states in r²SCAN, and a calculation can end in one that is up to 0.1 eV per atom above the lowest, with another gap and another ranking of the magnetic orders. In our tests, r²SCAN's volumes for metals with moments on uranium ran from 4% too small to 7% too large.", "DFT can miss strong correlation in the 5f bands of uranium, so the real states at the Fermi level may be quite different.", "r²SCAN can give a metal moments that are too large, or that the real one lacks, and can choose the wrong order."], "caution": "The crystal's structure or ground state is in some doubt; see the notes after the results.", "structure": {"cell": {"a": 6.631, "c": 3.931}, "sites": [["U", "3f", 0.4272, 0, 0], ["Co", "1a", 0, 0, 0], ["Co", "2d", "1/3", "2/3", 0.5], ["Ga", "3g", 0.7652, 0, 0.5]], "relaxed_in": "r²SCAN", "starting_structure": "a calculated one from the Materials Project"}, "values": {"mean_charges_e": {"U": 1.13, "Co": -0.86, "Ga": -0.27}, "charges_of_unlike_sites_e": {"Co1": -0.74, "Co2": -0.92}, "mean_basin_volumes_Å3": {"U": 20.1, "Co": 14.7, "Ga": 15.2}}, "ground_state": {"method": "r²SCAN", "program": "our DFT code", "energy_above_hull_meV_per_atom": 0, "magnetic_order": "ferrimagnetic"}, "notes_on_the_results": {"notes": ["The remaining notes are on the crystal's structure and ground state.", "The ground state's moments on uranium are the spins alone, without the orbital moments that spin–orbit coupling brings. The real moments on uranium, and their order, may be quite different, and in many such metals they vanish."]}, "run_times": {"this_property": ["Our DFT code, r²SCAN single point with Bader charges (9 atoms, 832 k-points, spin-polarised): 3.7 min on 4 vCPUs (AMD EPYC)."]}}